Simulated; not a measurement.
{"material": "amorphous Si₄₉Al₂₇Sc₁₅Ti₉ oxide", "family": "silicate, aluminate and oxynitride glasses", "design": {"Al": 27, "Mg": 0, "Sr": 0, "La": 0, "Y": 0, "Sc": 15, "Ta": 0, "Ti": 9, "nitrogen": 0}, "nominal_atomic_percent": {"Si": 17.56, "Al": 9.68, "Sc": 5.38, "Ti": 3.23, "O": 64.16}, "method": "A learned potential (a NEP fitted to r²SCAN) cooled 16 melts of about 399 atoms from 3684 K at 7 K/ps in LAMMPS. Anions were kept from pairing in the melts, and any percentage of N in the name is of the anions. The densities and neighbours are the potential's, at 300 K, over the 16 that stayed amorphous. The mean coordination counts the anions around a cation, which lie within 2.4 Å of Al, 2.75 Å of Sc, 2.1 Å of Si and 2.55 Å of Ti. The neighbours are counted in the same way. The rest are means over small cells, which the potential quenched faster. r²SCAN in the DFT code relaxed the atoms without spin, in a cell whose volume the potential had set, and HSE06 was run on the result. A gap lies between a cell's highest filled and lowest empty levels at Γ, so tail and defect states count. The formation energy is from the elements' crystals and O₂ and N₂ molecules, with no correction. The quench is many orders of magnitude faster than any real melt's, and the glass has no hydrogen or pores, so a deposited film may be denser or lighter. This composition may crystallise or unmix when it is really melted.", "check_against_measurements": {"summary": "This method's density was compared with 56 measurements on bulk silicate, aluminate and oxynitride glasses, of which 23 were new after the potential's last refit. It was 4% low on average and 11% low at worst, in the only glass with Ta, and a change between two glasses was off by 3.7% (root mean square). Only one glass had Ti, and every one with nitrogen also had Mg, Sr, Sc, Y or La. The number density is the same quantity over the known mean mass, so it has the same errors. No deposited film was compared, and nor was any gap, formation energy or coordination number.", "properties": {"density": {"bar": "met", "least_change_taken_as_resolved": "8%"}, "number density": {"bar": "met", "least_change_taken_as_resolved": "8%"}}}, "density_g_per_cm3": {"mean": 2.626, "standard_error": 0.008}, "atoms_per_nm3": {"mean": 72.639, "standard_error": 0.231}, "mean_coordination": {"mean": 4.38, "standard_error": 0.007}, "formation_energy_ev_per_atom": {"mean": -3.081, "standard_error": 0.003}, "r2scan_gap_ev": {"mean": 3.293, "standard_error": 0.256}, "hse06_gap_ev": {"mean": 4.653, "standard_error": 0.246}, "each_glass_density_g_per_cm3": [2.657, 2.65, 2.653, 2.566, 2.58, 2.646, 2.581, 2.613, 2.619, 2.678, 2.65, 2.589, 2.604, 2.638, 2.639, 2.655], "neighbours": {"Al": {"O": {"number": 4.204, "distance_angstrom": 1.793}}, "Sc": {"O": {"number": 5.647, "distance_angstrom": 2.168}}, "Si": {"O": {"number": 4.007, "distance_angstrom": 1.63}}, "Ti": {"O": {"number": 4.826, "distance_angstrom": 1.929}}}, "small_cells": {"asked": 6, "relaxed": 6, "with_hse06": 6, "whose_relaxation_ended_early": 0, "with_crystalline_order": 0}, "run_times": ["a learned potential's quench at 7 K/ps in LAMMPS, 4 melts to a run, 4 runs (399 atoms): 4,078 to 4,171 s each on 4 vCPUs (AMD EPYC).", "a learned potential's quench of 6 small cells in LAMMPS (81 atoms): 229 s on 4 vCPUs (AMD EPYC).", "r²SCAN relaxation, 6 runs (78 to 81 atoms): 36 to 77 s each on 16 vCPUs (AMD EPYC).", "r²SCAN single point, 6 runs (78 to 81 atoms): 7 to 11 s each on 16 vCPUs (AMD EPYC).", "HSE06 single point, 6 runs (78 to 81 atoms): 12 to 21 s each on 16 vCPUs (AMD EPYC)."]}